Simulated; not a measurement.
{"formula": "RbYPuBr6", "space_group": "P-31c", "property": "refractive index and optical absorption", "method": {"name": "r²SCAN+rVV10 by independent particles, moved to HSE06's gap, without excitons, local fields, phonons or spin–orbit coupling", "program": "dft", "known_error": "In our test on PbTe, whose gap spin–orbit coupling nearly closes, this method falsely made it a solar cell of 28% efficiency."}, "notes": ["Spin–orbit coupling, which is left out, splits a partly filled f shell, and may change the gap and this spectrum markedly.", "The onsets share the error of HSE06's gap. We have no test on such magnets, and in our tests on four magnetic dioxides of actinides HSE06 missed the measured gap by 0.3 eV on average.", "The remaining notes are on the crystal's structure and ground state.", "A partly filled 5f shell has several states in r²SCAN, and a calculation can end in one that is up to 0.1 eV per atom above the lowest, with another gap and another ranking of the magnetic orders.", "r²SCAN puts the filled 5f levels of plutonium too high and the empty ones too low, so the real gap may be much wider than r²SCAN's, as it was by 1.5 to 2 eV in our tests of three dioxides.", "The ground state's two gaps alone don't show whether spin–orbit coupling has inverted the bands.", "With spin–orbit coupling a gap in r²SCAN+rVV10 is usually too narrow, unless the bands are inverted, so it needn't be nearer the real one than the gap without.", "r²SCAN+rVV10 can choose the wrong magnetic order, or give one to a crystal that really has none."], "caution": "Some of these results are doubtful; see the notes after them.", "values": {"refractive_index_at_long_wavelengths": 1.91, "electronic_permittivity": 3.63, "refractive_index_at_589_nm": 1.48, "refractive_index_at_589_nm_by_polarisation": {"across c": 1.31, "along c": 1.78}, "birefringence_at_long_wavelengths": 0.204, "birefringence_at_589_nm": 0.467, "abbe_number": null, "onset_of_direct_absorption_at_1_per_μm_eV": 1.68, "onset_above_band_gap_eV": 0.04, "onset_of_direct_absorption_at_10_per_μm_eV": 1.77, "direct_absorption_at_589_nm_per_μm": 2.6, "efficiency_of_an_ideal_solar_cell_0.5_μm_thick_by_direct_absorption_percent": 25.9}, "structure": {"cell": {"a": 7.543, "c": 13.962}, "sites": [["Rb", "2b", 0, 0, 0], ["Y", "2c", "1/3", "2/3", 0.25], ["Pu", "2d", "2/3", "1/3", 0.25], ["Br", "12i", 0.0184, 0.3819, 0.132]], "relaxed_in": "r²SCAN+rVV10", "starting_structure": "a calculated one from the Alexandria database"}, "ground_state": {"method": "r²SCAN+rVV10", "program": "dft", "energy_above_hull_meV_per_atom": 38, "magnetic_order": "ferromagnetic", "kind_of_order_is_decided_in_this_method": false}, "notes_on_the_results": {"notes": ["Spin–orbit coupling takes much of r²SCAN+rVV10's gap, so this spectrum, which lacks it, may be far from the real one.", "Every transition is moved up by 1.06 eV, which makes the least direct gap 1.66 eV, as in HSE06. That is also its band gap, to within 0.02 eV.", "The transition across r²SCAN+rVV10's least direct gap, at M, is forbidden or nearly so: its Kane energy 2|p|²/m is under 0.01 eV. No transition at that point up to 3.0 eV higher has a mean Kane energy of 1 eV.", "The polarisations' onsets lie close together: their spread, from where one reaches 1 per μm to where all do, is 0.07 eV.", "Up to 9 eV, the mean ε₂, smoothed by 0.1 eV, has 5 peaks, of which the lowest in energy and the most prominent are 3.3 at 1.9 eV, 1.7 at 2.4 eV, 0.40 at 3.7 eV and 4.2 at 6.7 eV.", "Light of 589 nm lies above the direct gap, so the index there is the real part of a complex one, which we haven't tested and which can change fast with the wavelength. The mean index rises by 0.0706 from 656 to 486 nm, for an Abbe number of 7.0, which doesn't count, since the crystal absorbs at or near those wavelengths.", "Sunlight (AM1.5G) offers 24.1 mA/cm² above the band gap of 1.65 eV, of which a film 500 nm thick on a mirror, with no reflection at its front, absorbs 20.9. With only the radiative loss of a perfect absorber with that gap, a film's efficiency would be 25.9%. That is as uncertain as the absorption near the edge.", "The shift exceeds the gap that it corrects, so the strength of the absorption near the edge is uncertain. Where that absorption is strong, the index is uncertain too, even at long wavelengths. In a magnet one shift for all transitions is crude, and those within an ion's own shell, which colour many such crystals, are missing. With Pu, spin–orbit coupling could lower the edge by anything from almost nothing to about 1.2 eV, and no value from this spectrum is corrected for that. If p, d or f levels of Pu form a band edge, spin–orbit coupling mixes them, which can brighten a weak or forbidden transition, though not one that parity forbids. r²SCAN+rVV10 misplaces the f levels of Pu, so the transitions from or to them are unreliable.", "The remaining notes are on the crystal's structure and ground state.", "The ground state's moments on plutonium are the spins alone, without the orbital moments that spin–orbit coupling brings. The real moments on plutonium, and their order, may be quite different, or they may vanish.", "The magnetic order is undecided, since the lowest states are too close to rank with confidence. The spins lie 7.5 Å or more apart and hardly couple, so they would be paramagnetic at all but the lowest temperatures."]}, "run_times": {"this_property": ["HSE06 single point with band energies (18 atoms, 12 k-points, bands at 3 k-points, spin-polarised): 8.2 min on 16 vCPUs (Intel Xeon).", "HSE06 single point with band energies (18 atoms, 12 k-points, bands at 3 k-points, spin-polarised): 4.0 min on 32 vCPUs (Intel Xeon).", "PBEsol+U single point, 2 runs (18 atoms, 2×2×2 k-mesh, spin-polarised): 31 to 34 s each on 4 vCPUs (Intel Xeon).", "PBEsol+U search for the lowest filling of the orbitals (18 atoms, 2×2×2 k-mesh, spin-polarised, light settings): 89 s on 4 vCPUs (Intel Xeon).", "r²SCAN+rVV10 single point with independent-particle optics, 2 runs (18 atoms, 75 k-points, spin-polarised): 80 s (1 k-point for the optics, 66 empty bands) and 20 min (150 empty bands, k·p interpolation between the k-points) on 16 vCPUs (Intel Xeon).", "Together these used 10 vCPU-hours."]}}